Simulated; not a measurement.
{"formula": "Zr3NiIrPdAl3", "space_group": "P-6", "property": "plasma frequency and Fermi velocity", "method": {"name": "r²SCAN", "program": "The DFT code and BoltzTraP2 26.3.1", "known_error": "In our tests on 28 metals, its plasma frequencies missed the measured ones by 13% in the median and were mostly too high, most of all in the magnets Fe and FeSn, at 1.7 and 2.6 times the measured."}, "notes": ["BoltzTraP2 interpolated the bands from 406 irreducible k-points. The sums over the Fermi surface are at 300 K, without spin–orbit coupling. The plasma frequency is Drude's, unscreened. All electrons are taken to have one mean free path λ, which isn't calculated. Correlations that make electrons heavier are left out."], "caution": "Some of these results are doubtful; see the notes after them.", "structure": {"cell": {"a": 7.154, "c": 3.444}, "sites": [["Zr", "3j", 0.0084, 0.4043, 0], ["Ni", "1a", 0, 0, 0], ["Ir", "1d", "1/3", "2/3", 0.5], ["Pd", "1f", "2/3", "1/3", 0.5], ["Al", "3k", 0.2468, 0.2444, 0.5]], "relaxed_in": "r²SCAN", "starting_structure": "a calculated one from the Open Quantum Materials Database"}, "values": {"plasma_frequency_eV": 2.97, "rms_fermi_velocity_1e5_m_per_s": 4.2, "resistivity_times_mean_free_path_1e-16_ohm_m2": 26.4, "lowest_plasma_frequency_eV": 1.02, "highest_plasma_frequency_eV": 4.94, "resistivity_times_mean_free_path_along_best_axis_1e-16_ohm_m2": 10.0, "resistivity_times_mean_free_path_along_worst_axis_1e-16_ohm_m2": 145}, "ground_state": {"method": "r²SCAN", "program": "dft", "energy_above_hull_meV_per_atom": 0, "magnetic_order": "none"}, "notes_on_the_results": {"notes": ["The plasma frequency is 1.02 eV in the ab plane and 4.94 along c, with a root mean square of 2.97. On their own k-mesh, these sums have 0.33 states per eV and atom at the Fermi level.", "The resistivity times λ is 145 × 10⁻¹⁶ Ω m² in the ab plane and 10.0 along c, with a harmonic mean of 26.4.", "Its free electrons move almost only along one direction. Such a metal often opens a gap by a Peierls distortion, which needs a larger cell or less symmetry than the relaxation allows."]}, "run_times": {"this_property": ["r²SCAN single point with band energies (9 atoms, 432 k-points, bands at 72 k-points): 32 s on 4 vCPUs (AMD EPYC).", "r²SCAN single point with band energies, 4 runs (9 atoms, 432 k-points): from 11 s (bands at 150 k-points) to 16 s (bands at 320 k-points) on 16 vCPUs (AMD EPYC), summing to 57 s.", "BoltzTraP2, band interpolation and Boltzmann transport, 3 runs (9 atoms): from 3 s (5 bands, 72 irreducible k-points) to 5 s (6 bands, 150 irreducible k-points) on 4 vCPUs (AMD EPYC), summing to 12 s.", "Together these used 18 vCPU-minutes."]}}